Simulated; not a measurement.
{"formula": "TiSe2", "space_group": "P-3m1", "property": "relaxed structure and ground state", "method": {"name": "BEEF-vdW", "program": "VASP 6.6.1", "in_general": "The crystal is relaxed with density functional theory in VASP, a plane-wave PAW code, using BEEF-vdW, a nonlocal van der Waals functional that was trained on molecules, solids and surfaces, with spin. DFT starts from a learned potential's guess (PET-MAD or PET-OMat) where that lies near the starting structure, and from the starting structure too where the guess goes far. A few collinear magnetic orders are tried wherever a moment survives, and the relaxation keeps the starting symmetry unless such an order lowers it. All this is at 0 K, for perfectly ordered crystals, without zero-point energy, spin–orbit coupling or a Hubbard U. VASP gives the energies, forces and stresses, and our own optimiser moves the atoms and the cell, with the stress corrected for the finite cutoff."}, "values": {"volume_Å3_per_atom": 24.09, "density_g_per_cm3": 4.73, "formation_energy_eV_per_atom": -1.095, "band_gap_eV": 0.0, "magnetic_order": "none"}, "structure": {"cell": {"a": 3.569, "c": 6.552}, "sites": [["Ti", "1a", 0, 0, 0], ["Se", "2d", "1/3", "2/3", 0.2357]], "relaxed_in": "BEEF-vdW", "starting_structure": "a measured one from the Crystallography Open Database", "before_relaxation": {"space_group": "P-3m1", "cell": {"a": 3.548, "c": 5.998}, "sites": [["Ti", "1a", 0, 0, 0], ["Se", "2d", "1/3", "2/3", 0.25]]}}, "measured": ["Measured at an unlisted temperature: a = 3.548 Å and c = 5.998 Å (Angewandte Chemie (German Edition) 60, 68, 1948; COD 1537860). The relaxed volume is 10.5% larger. In the measured cell, the relaxed fractional coordinates put every atom within 0.09 Å of its measured place."], "notes_on_the_results": {"notes": ["Relaxed TiSe₂: space group P-3m1, 3 atoms in the primitive cell, 24.09 Å³ per atom, 4.73 g/cm³", "Neighbours: Ti has 6 Se at 2.57 Å [TiSe₆ octahedron]. Se has 3 Ti at 2.57 Å. The shortest Ti–Ti distance is 3.57 Å.", "The strongest bonds, judged by their lengths, form layers, and the shortest contact between those is Se–Se at 4.03 Å.", "Formation energy: −1.095 eV per atom, from hcp Ti (space group P6_3/mmc) and trigonal Se (space group P3_121).", "Magnetism: no moments. No lower state came from starting with parallel spins.", "Band gap (BEEF-vdW): none, as the valence and conduction bands overlap, by at least 0.45 eV. The density of states at the Fermi level, averaged over about 0.1 eV, is 0.26 per eV per atom."]}, "run_times": {"this_calculation": ["VASP, BEEF-vdW single point, 3 runs (3 atoms, light settings): from 23 s (375 k-points) to 35 s (75 k-points, spin-polarised) on 16 vCPUs, summing to 88 s.", "The learned potential PET-OMat, finite-difference Hessian to precondition DFT's relaxation, 2 runs (3 atoms): 12 to 13 s each on 4 vCPUs (AMD EPYC).", "VASP, BEEF-vdW relaxation, 2 runs (3 atoms): 1.8 min (320 k-points, 5 steps) and 2.6 min (1,800 k-points, 3 steps) on 16 vCPUs.", "VASP, BEEF-vdW single point with band energies (3 atoms, 726 k-points, bands at 855 k-points): 89 s on 16 vCPUs (Intel Xeon).", "Together these used 2.0 vCPU-hours."]}}